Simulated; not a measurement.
{"formula": "K5CuO2S", "space_group": "P4/mmm", "property": "effective masses", "method": {"name": "r²SCAN+rVV10 without spin–orbit coupling or phonons, as the bare bands' conductivity masses, averaged over each edge's carriers at 300 K", "program": "The DFT code and BoltzTraP2 26.3.1"}, "notes": ["A carrier's mass is the harmonic mean over directions.", "The distance to the next band is the least at one k-point, among the states within 0.1 eV of the edge.", "The remaining notes are on the crystal's structure and ground state.", "r²SCAN binds monovalent Cu in oxides too weakly against divalent Cu and the metal, by about 0.1 eV for each Cu atom in our test against measurement. So it makes Cu₂O unstable against CuO and Cu, though the real one is stable.", "r²SCAN+rVV10 puts Cu's and Ag's filled d levels too high, so such a compound's gap is typically 0.6 to 1.1 eV too narrow, and can close."], "caution": "Some of these results are doubtful; see the notes after them.", "structure": {"cell": {"a": 5.177, "c": 8.696}, "sites": [["K", "1a", 0, 0, 0], ["K", "4i", 0, 0.5, 0.2497], ["Cu", "1b", 0, 0, 0.5], ["O", "2g", 0, 0, 0.2954], ["S", "1c", 0.5, 0.5, 0]], "relaxed_in": "r²SCAN+rVV10", "starting_structure": "a calculated one, made by putting other elements into a structure from the Materials Project or the Crystallography Open Database and relaxing it with the learned potential PET-OMat"}, "values": {"electron_mass_mₑ": 1.3, "electron_masses_by_direction_mₑ": {"in the ab plane": 1.2, "along c": 1.6}, "electron_density_of_states_mass_mₑ": 2.2, "effective_density_of_conduction_states_at_300_K_per_cm3": 8e+19, "conduction_bottom_at": "X", "distance_to_the_next_conduction_band_eV": 1.58, "hole_mass_mₑ": 4.8, "hole_masses_by_direction_mₑ": {"in the ab plane": 3.5, "along c": 21}, "hole_density_of_states_mass_mₑ": 10, "effective_density_of_valence_states_at_300_K_per_cm3": 7.9e+20, "valence_top_at": "Z", "distance_to_the_next_valence_band_eV": 0.0}, "ground_state": {"method": "r²SCAN+rVV10", "program": "dft", "energy_above_hull_meV_per_atom": 4, "magnetic_order": "none"}, "notes_on_the_results": {"notes": ["Two bands meet at the valence top, to within 5 meV.", "HSE06 puts the conduction bottom at Γ, so the electrons' masses may differ from these.", "The gap of these bands, 1.47 eV, is well under HSE06's with spin–orbit coupling, 2.72, so their edges may be other states than the real ones, or have other shapes."], "on_the_method": {"known_error": "We have no test on bands as narrow as its holes', whose masses depend strongly on the functional, and whose real carriers often hop as small polarons."}}, "run_times": {"this_property": ["r²SCAN+rVV10 single point with band energies (9 atoms, 75 k-points, bands at 32 k-points): 11 s on 4 vCPUs (AMD EPYC).", "r²SCAN+rVV10 single point with band energies, 4 runs (9 atoms, 75 k-points): from 5 s to 10 s (both of those: bands at 320 k-points) on 16 vCPUs (AMD EPYC), summing to 30 s.", "BoltzTraP2, band interpolation and Boltzmann transport (9 atoms, 3 bands, 406 irreducible k-points): 3 s on 4 vCPUs (Intel Xeon).", "Together these used 8.9 vCPU-minutes."]}}